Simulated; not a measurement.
{"material": "monolayer MoSi₂N₄ on NiSi₂(110)", "family": "contacts to monolayer semiconductors", "design": {"channel": "MoSi2N4", "contact": "NiSi2", "face": "(110)"}, "system": "monolayer MoSi₂N₄ on NiSi₂(110)", "channel": "MoSi₂N₄", "contact": "NiSi₂", "contact_structure": "fluorite", "contact_face": "(110)", "method": "One unstrained sheet on a slab of the contact, relaxed in r²SCAN+rVV10 by our DFT code, with 0.1 eV of Gaussian smearing, from a structure that the learned potential PET-MAD had chosen and relaxed. The free sheet's HSE06 band edges, with spin–orbit shifts from r²SCAN in VASP, are placed by the electrostatic potential at the sheet's innermost atoms. The values are the cells' weighted mean.", "check_against_measurements": {"summary": "Against published spectra of 18 monolayers on clean conductors (such as those of Bruix et al.), hole barriers were 0.20 eV off (root mean square, and 0.64 at worst), and the change from one channel to another 0.13 eV off, while three monolayer transistors' electron barriers (Xing et al. and Liu et al.) were 0.16 to 0.63 eV under the calculated ones. The change from one contact to another is much less sure: in those spectra it was 0.23 eV off, no better than predicting no change (0.20), and in devices, mostly of thicker flakes that were calculated as one sheet, it was 0.34 eV off against 0.42, a gain that rests on one laboratory's series, with only 5 of 14 large calculated changes measured at half their size or more. One more measured contact gave no result, as its relaxation didn't settle. A later comparison, with one spectrum each of MoSSe, WSSe, PtTe₂, phosphorene, arsenene and PbI₂ (such as that of Sakano et al.), was worse: their hole barriers were 0.38 eV off (0.73 for phosphorene), and a change of channel 0.41 eV, against 0.73 for predicting none. Beyond those, only the dichalcogenides of Mo and W, PtSe₂, InSe and GaSe were compared. The other properties, the metallic compounds and most of the other contacts weren't.", "properties": {"electron barrier": {"bar": "missed, with an error of 0.23 eV in a change of contact in spectra, against 0.20 for predicting no change, though it met the bar in devices and, over all the spectra, for a change of channel", "least_change_taken_as_resolved": "0.45 eV"}, "hole barrier": {"bar": "missed, with an error of 0.23 eV in a change of contact in spectra, against 0.20 for predicting no change, though it met the bar in devices and, over all the spectra, for a change of channel", "least_change_taken_as_resolved": "0.45 eV"}}, "failed": {"a barrier's change between two contacts, against spectra": "an error in a change of 0.23 eV, against a bar of 0.40 and 0.20 for predicting no change, though it beat that against devices"}}, "limits": "This is an ideal, clean and static contact to an undoped sheet, unlike a metal that is evaporated straight onto one. The free sheet's edges are moved rigidly, which leaves out the contact's screening of the gap and the mixing of their states. Barriers read from transistors can be far lower. Only pure Fe, Co and Ni have spin, and no charge density wave is looked for, though a contact's free top layer can relax into one. The sheet can shift one thin slab's work function by up to about 0.3 eV.", "definitions": "The electron barrier is the sheet's conduction edge less the Fermi level, and the hole barrier the Fermi level less its valence edge. The spacing is between the two facing planes of atoms. The work of separation parts the two without letting either relax.", "free_sheet": {"structure": "MoSi₂N₄ type (α₁)", "lattice_A": [2.889, 2.889], "ionisation_energy_eV": 5.873, "electron_affinity_eV": 3.496}, "values": {"electron_barrier_eV": 0.931, "hole_barrier_eV": 1.446, "work_function_of_slab_underside_eV": 4.799, "vacuum_level_change_on_adding_sheet_eV": -0.377, "rigid_work_of_separation_J_per_m2": 0.339, "spacing_between_outer_planes_A": 3.471}, "cells": [{"contact_thickness": "5 planes", "contact_strains": [0.0186, -0.0448], "area_A2": 79.53, "weight": 0.5, "values": {"electron_barrier_eV": 1.057, "hole_barrier_eV": 1.32, "work_function_of_slab_underside_eV": 4.915, "vacuum_level_change_on_adding_sheet_eV": -0.366, "rigid_work_of_separation_J_per_m2": 0.334, "spacing_between_outer_planes_A": 3.488}, "largest_force_eV_per_A": 0.019, "structure_from_learned_potential": {"cell_A": [[-1.445, 7.507, 0.0], [-10.113, -2.502, 0.0], [0.0, 0.0, 33.03]], "symbols": ["Mo", "N", "Si", "N", "N", "Si", "N", "Mo", "N", "Si", "N", "N", "Si", "N", "Mo", "N", "Si", "N", "N", "Si", "N", "Mo", "N", "Si", "N", "N", "Si", "N", "Mo", "N", "Si", "N", "N", "Si", "N", "Mo", "N", "Si", "N", "N", "Si", "N", "Mo", "N", "Si", "N", "N", "Si", "N", "Mo", "N", "Si", "N", "N", "Si", "N", "Mo", "N", "Si", "N", "N", "Si", "N", "Mo", "N", "Si", "N", "N", "Si", "N", "Mo", "N", "Si", "N", "N", "Si", "N", "Si", "Si", "Si", "Si", "Si", "Si", "Si", "Si", "Ni", "Ni", "Ni", "Ni", "Si", "Si", "Si", "Si", "Si", "Si", "Si", "Si", "Ni", "Ni", "Ni", "Ni", "Si", "Si", "Si", "Si", "Si", "Si", "Si", "Si", "Ni", "Ni", "Ni", "Ni", "Si", "Si", "Si", "Si", "Si", "Si", "Si", "Si", "Ni", "Ni", "Ni", "Ni", "Si", "Si", "Si", "Si", "Si", "Si", "Si", "Si", "Ni", "Ni", "Ni", "Ni"], "positions_A": [[-12.531, 4.408, 22.529], [-12.532, 6.077, 23.79], [-12.531, 6.074, 25.525], [-11.085, 5.24, 26.03], [-12.532, 6.078, 21.269], [-12.532, 6.08, 19.535], [-11.088, 5.247, 19.03], [-13.976, 6.91, 22.53], [-13.977, 8.579, 23.79], [-13.976, 8.576, 25.524], [-12.53, 7.743, 26.029], [-13.98, 8.579, 21.271], [-13.978, 8.582, 19.537], [-12.531, 7.752, 19.046], [-9.642, 4.408, 22.529], [-9.643, 6.077, 23.79], [-9.642, 6.074, 25.525], [-8.196, 5.24, 26.029], [-9.645, 6.08, 21.268], [-9.645, 6.082, 19.534], [-8.199, 5.249, 19.039], [-11.088, 6.911, 22.529], [-11.088, 8.58, 23.79], [-11.086, 8.576, 25.525], [-9.641, 7.743, 26.029], [-11.088, 8.584, 21.269], [-11.086, 8.586, 19.536], [-9.643, 7.75, 19.033], [-12.531, 9.414, 22.529], [-12.532, 11.081, 23.79], [-12.53, 11.079, 25.525], [-11.085, 10.245, 26.03], [-12.53, 11.084, 21.268], [-12.53, 11.086, 19.534], [-11.087, 10.251, 19.024], [-6.753, 4.407, 22.527], [-6.754, 6.076, 23.789], [-6.752, 6.074, 25.523], [-5.307, 5.24, 26.028], [-6.753, 6.077, 21.269], [-6.752, 6.079, 19.537], [-5.309, 5.248, 19.026], [-8.198, 6.911, 22.528], [-8.198, 8.579, 23.789], [-8.197, 8.576, 25.523], [-6.752, 7.742, 26.028], [-8.2, 8.582, 21.269], [-8.198, 8.582, 19.535], [-6.751, 7.748, 19.044], [-9.642, 9.414, 22.529], [-9.643, 11.081, 23.789], [-9.641, 11.078, 25.523], [-8.196, 10.244, 26.028], [-9.644, 11.082, 21.266], [-9.643, 11.084, 19.53], [-8.198, 10.249, 19.032], [-3.865, 4.409, 22.528], [-3.864, 6.076, 23.79], [-3.863, 6.074, 25.524], [-2.418, 5.24, 26.029], [-3.867, 6.08, 21.269], [-3.866, 6.081, 19.536], [-2.42, 5.247, 19.047], [-5.308, 6.911, 22.529], [-5.309, 8.579, 23.789], [-5.308, 8.576, 25.523], [-3.863, 7.742, 26.029], [-5.307, 8.584, 21.267], [-5.306, 8.585, 19.534], [-3.863, 7.748, 19.033], [-6.753, 9.413, 22.527], [-6.754, 11.081, 23.788], [-6.752, 11.078, 25.522], [-5.307, 10.245, 26.028], [-6.754, 11.083, 21.263], [-6.752, 11.085, 19.527], [-5.307, 10.252, 19.024], [-5.705, 2.475, 14.839], [-0.647, 3.723, 14.842], [-4.981, -1.277, 14.841], [0.076, -0.027, 14.834], [-2.603, -0.61, 14.833], [-7.658, -1.861, 14.833], [-3.327, 3.14, 14.832], [-8.383, 1.893, 14.848], [-1.625, 1.554, 14.703], [-6.683, 0.307, 14.702], [-2.346, 5.309, 14.71], [-7.402, 4.06, 14.702], [-8.668, 3.753, 12.888], [-3.612, 5.004, 12.888], [-7.946, 0.0, 12.888], [-2.889, 1.251, 12.888], [-5.417, 0.626, 12.888], [-10.474, -0.626, 12.888], [-6.14, 4.379, 12.888], [-11.196, 3.128, 12.888], [-4.514, 2.815, 12.763], [-9.571, 1.564, 12.763], [-3.792, -0.938, 12.763], [-8.848, -2.189, 12.763], [-10.112, -2.502, 10.91], [-5.056, -1.251, 10.91], [-10.835, 1.251, 10.91], [-5.779, 2.502, 10.91], [-8.307, 1.877, 10.91], [-3.25, 3.128, 10.91], [-7.584, -1.877, 10.91], [-2.528, -0.626, 10.91], [-7.404, 4.066, 10.911], [-2.348, 5.317, 10.911], [-6.682, 0.313, 10.911], [-1.625, 1.564, 10.911], [-2.889, 1.251, 8.945], [-7.946, 0.0, 8.945], [-3.612, 5.004, 8.945], [-8.668, 3.753, 8.945], [-11.196, 3.128, 8.945], [-6.14, 4.379, 8.945], [-10.474, -0.626, 8.945], [-5.417, 0.626, 8.945], [-8.848, -2.189, 9.047], [-3.792, -0.938, 9.047], [-9.571, 1.564, 9.047], [-4.514, 2.815, 9.047], [-5.779, 2.502, 7.0], [-10.835, 1.251, 7.0], [-5.056, -1.251, 7.0], [-10.112, -2.502, 7.0], [-2.528, -0.626, 7.0], [-7.584, -1.877, 7.0], [-3.25, 3.128, 7.0], [-8.307, 1.877, 7.0], [-1.625, 1.564, 7.118], [-6.682, 0.313, 7.118], [-2.348, 5.317, 7.118], [-7.404, 4.066, 7.118]]}, "structure_after_dft": {"cell_A": [[-1.445, 7.507, 0.0], [-10.113, -2.502, 0.0], [0.0, 0.0, 33.03]], "symbols": ["Mo", "N", "Si", "N", "N", "Si", "N", "Mo", "N", "Si", "N", "N", "Si", "N", "Mo", "N", "Si", "N", "N", "Si", "N", "Mo", "N", "Si", "N", "N", "Si", "N", "Mo", "N", "Si", "N", "N", "Si", "N", "Mo", "N", "Si", "N", "N", "Si", "N", "Mo", "N", "Si", "N", "N", "Si", "N", "Mo", "N", "Si", "N", "N", "Si", "N", "Mo", "N", "Si", "N", "N", "Si", "N", "Mo", "N", "Si", "N", "N", "Si", "N", "Mo", "N", "Si", "N", "N", "Si", "N", "Si", "Si", "Si", "Si", "Si", "Si", "Si", "Si", "Ni", "Ni", "Ni", "Ni", "Si", "Si", "Si", "Si", "Si", "Si", "Si", "Si", "Ni", "Ni", "Ni", "Ni", "Si", "Si", "Si", "Si", "Si", "Si", "Si", "Si", "Ni", "Ni", "Ni", "Ni", "Si", "Si", "Si", "Si", "Si", "Si", "Si", "Si", "Ni", "Ni", "Ni", "Ni", "Si", "Si", "Si", "Si", "Si", "Si", "Si", "Si", "Ni", "Ni", "Ni", "Ni"], "positions_A": [[-12.539, 4.402, 22.202], [-12.54, 6.07, 23.447], [-12.539, 6.07, 25.182], [-11.095, 5.236, 25.678], [-12.54, 6.071, 20.959], [-12.54, 6.07, 19.226], [-11.096, 5.236, 18.735], [-13.984, 6.904, 22.203], [-13.984, 8.572, 23.447], [-13.984, 8.572, 25.182], [-12.539, 7.738, 25.678], [-13.983, 8.574, 20.958], [-13.984, 8.572, 19.225], [-12.54, 7.738, 18.729], [-9.65, 4.402, 22.202], [-9.65, 6.07, 23.447], [-9.65, 6.07, 25.182], [-8.206, 5.236, 25.678], [-9.65, 6.07, 20.958], [-9.65, 6.071, 19.224], [-8.205, 5.236, 18.73], [-11.095, 6.904, 22.202], [-11.094, 8.572, 23.447], [-11.095, 8.572, 25.182], [-9.65, 7.738, 25.678], [-11.095, 8.572, 20.957], [-11.094, 8.573, 19.222], [-9.65, 7.738, 18.73], [-12.539, 9.406, 22.203], [-12.539, 11.074, 23.447], [-12.539, 11.074, 25.182], [-11.095, 10.24, 25.678], [-12.54, 11.074, 20.958], [-12.539, 11.074, 19.223], [-11.095, 10.241, 18.732], [-6.761, 4.402, 22.203], [-6.761, 6.07, 23.447], [-6.761, 6.07, 25.182], [-5.316, 5.236, 25.678], [-6.761, 6.07, 20.958], [-6.76, 6.07, 19.224], [-5.316, 5.235, 18.731], [-8.205, 6.904, 22.203], [-8.206, 8.572, 23.447], [-8.206, 8.572, 25.182], [-6.761, 7.738, 25.678], [-8.205, 8.572, 20.958], [-8.206, 8.572, 19.224], [-6.761, 7.738, 18.73], [-9.65, 9.406, 22.202], [-9.65, 11.074, 23.447], [-9.65, 11.074, 25.182], [-8.206, 10.24, 25.678], [-9.65, 11.075, 20.958], [-9.651, 11.074, 19.224], [-8.206, 10.24, 18.731], [-3.872, 4.402, 22.202], [-3.871, 6.07, 23.447], [-3.872, 6.07, 25.182], [-2.427, 5.236, 25.678], [-3.871, 6.07, 20.957], [-3.872, 6.069, 19.222], [-2.426, 5.236, 18.724], [-5.316, 6.904, 22.202], [-5.316, 8.572, 23.447], [-5.316, 8.572, 25.182], [-3.872, 7.738, 25.678], [-5.316, 8.572, 20.958], [-5.316, 8.572, 19.224], [-3.871, 7.738, 18.73], [-6.761, 9.406, 22.203], [-6.761, 11.074, 23.447], [-6.761, 11.074, 25.182], [-5.316, 10.24, 25.678], [-6.761, 11.074, 20.958], [-6.761, 11.075, 19.224], [-5.315, 10.24, 18.736], [-5.707, 2.466, 15.265], [-0.646, 3.718, 15.263], [-4.98, -1.287, 15.264], [0.077, -0.033, 15.27], [-2.604, -0.588, 15.266], [-7.658, -1.84, 15.264], [-3.329, 3.162, 15.264], [-8.381, 1.913, 15.268], [-1.625, 1.565, 15.195], [-6.681, 0.312, 15.193], [-2.348, 5.318, 15.206], [-7.404, 4.067, 15.193], [-8.668, 3.753, 13.349], [-3.612, 5.004, 13.349], [-7.946, 0.0, 13.349], [-2.889, 1.251, 13.349], [-5.417, 0.626, 13.349], [-10.474, -0.626, 13.349], [-6.14, 4.379, 13.349], [-11.196, 3.128, 13.349], [-4.514, 2.815, 13.24], [-9.571, 1.564, 13.24], [-3.792, -0.938, 13.24], [-8.848, -2.189, 13.24], [-10.112, -2.502, 11.38], [-5.056, -1.251, 11.38], [-10.835, 1.251, 11.38], [-5.779, 2.502, 11.38], [-8.307, 1.877, 11.38], [-3.25, 3.128, 11.38], [-7.584, -1.877, 11.38], [-2.528, -0.626, 11.38], [-7.404, 4.066, 11.387], [-2.348, 5.317, 11.387], [-6.682, 0.313, 11.387], [-1.625, 1.564, 11.387], [-2.889, 1.251, 9.43], [-7.946, 0.0, 9.43], [-3.612, 5.004, 9.43], [-8.668, 3.753, 9.43], [-11.196, 3.128, 9.43], [-6.14, 4.379, 9.43], [-10.474, -0.626, 9.43], [-5.417, 0.626, 9.43], [-8.848, -2.189, 9.514], [-3.792, -0.938, 9.514], [-9.571, 1.564, 9.514], [-4.514, 2.815, 9.514], [-5.779, 2.502, 7.513], [-10.835, 1.251, 7.513], [-5.056, -1.251, 7.513], [-10.112, -2.502, 7.513], [-2.528, -0.626, 7.513], [-7.584, -1.877, 7.513], [-3.25, 3.128, 7.513], [-8.307, 1.877, 7.513], [-1.625, 1.564, 7.592], [-6.682, 0.313, 7.592], [-2.348, 5.317, 7.592], [-7.404, 4.066, 7.592]]}}, {"contact_thickness": "6 planes", "contact_strains": [0.0186, -0.0448], "area_A2": 79.53, "weight": 0.5, "values": {"electron_barrier_eV": 0.805, "hole_barrier_eV": 1.572, "work_function_of_slab_underside_eV": 4.682, "vacuum_level_change_on_adding_sheet_eV": -0.387, "rigid_work_of_separation_J_per_m2": 0.344, "spacing_between_outer_planes_A": 3.454}, "largest_force_eV_per_A": 0.038, "structure_from_learned_potential": {"cell_A": [[-1.445, 7.507, 0.0], [-10.113, -2.502, 0.0], [0.0, 0.0, 34.673]], "symbols": ["Mo", "N", "Si", "N", "N", "Si", "N", "Mo", "N", "Si", "N", "N", "Si", "N", "Mo", "N", "Si", "N", "N", "Si", "N", "Mo", "N", "Si", "N", "N", "Si", "N", "Mo", "N", "Si", "N", "N", "Si", "N", "Mo", "N", "Si", "N", "N", "Si", "N", "Mo", "N", "Si", "N", "N", "Si", "N", "Mo", "N", "Si", "N", "N", "Si", "N", "Mo", "N", "Si", "N", "N", "Si", "N", "Mo", "N", "Si", "N", "N", "Si", "N", "Mo", "N", "Si", "N", "N", "Si", "N", "Si", "Si", "Si", "Si", "Si", "Si", "Si", "Si", "Ni", "Ni", "Ni", "Ni", "Si", "Si", "Si", "Si", "Si", "Si", "Si", "Si", "Ni", "Ni", "Ni", "Ni", "Si", "Si", "Si", "Si", "Si", "Si", "Si", "Si", "Ni", "Ni", "Ni", "Ni", "Si", "Si", "Si", "Si", "Si", "Si", "Si", "Si", "Ni", "Ni", "Ni", "Ni", "Si", "Si", "Si", "Si", "Si", "Si", "Si", "Si", "Ni", "Ni", "Ni", "Ni", "Si", "Si", "Si", "Si", "Si", "Si", "Si", "Si", "Ni", "Ni", "Ni", "Ni"], "positions_A": [[-13.565, 3.867, 24.173], [-13.566, 5.536, 25.433], [-13.567, 5.536, 27.167], [-12.122, 4.702, 27.672], [-13.567, 5.536, 22.911], [-13.563, 5.537, 21.177], [-12.118, 4.704, 20.681], [-15.01, 6.369, 24.172], [-15.011, 8.038, 25.433], [-15.012, 8.038, 27.167], [-13.567, 7.204, 27.672], [-15.011, 8.038, 22.911], [-15.007, 8.038, 21.177], [-13.562, 7.206, 20.68], [-10.675, 3.868, 24.172], [-10.677, 5.536, 25.433], [-10.678, 5.536, 27.167], [-9.233, 4.702, 27.673], [-10.676, 5.538, 22.91], [-10.673, 5.538, 21.177], [-9.229, 4.702, 20.683], [-12.12, 6.369, 24.172], [-12.122, 8.038, 25.433], [-12.122, 8.038, 27.167], [-10.678, 7.204, 27.672], [-12.118, 8.037, 22.91], [-12.116, 8.037, 21.176], [-10.673, 7.204, 20.663], [-13.564, 8.872, 24.172], [-13.566, 10.541, 25.433], [-13.567, 10.54, 27.167], [-12.122, 9.706, 27.672], [-13.565, 10.542, 22.912], [-13.562, 10.541, 21.178], [-12.115, 9.706, 20.683], [-7.786, 3.866, 24.174], [-7.788, 5.536, 25.434], [-7.788, 5.536, 27.169], [-6.343, 4.702, 27.673], [-7.786, 5.535, 22.915], [-7.783, 5.535, 21.182], [-6.338, 4.702, 20.684], [-9.232, 6.369, 24.173], [-9.233, 8.038, 25.433], [-9.233, 8.038, 27.168], [-7.788, 7.205, 27.673], [-9.233, 8.037, 22.91], [-9.228, 8.035, 21.176], [-7.783, 7.201, 20.682], [-10.676, 8.871, 24.173], [-10.677, 10.541, 25.433], [-10.678, 10.54, 27.168], [-9.233, 9.707, 27.673], [-10.674, 10.542, 22.913], [-10.671, 10.54, 21.18], [-9.227, 9.704, 20.681], [-4.897, 3.867, 24.173], [-4.898, 5.536, 25.434], [-4.899, 5.536, 27.168], [-3.454, 4.702, 27.672], [-4.897, 5.538, 22.912], [-4.893, 5.536, 21.179], [-3.45, 4.702, 20.682], [-6.342, 6.369, 24.173], [-6.343, 8.038, 25.433], [-6.344, 8.038, 27.168], [-4.899, 7.204, 27.673], [-6.341, 8.039, 22.91], [-6.338, 8.037, 21.175], [-4.894, 7.204, 20.673], [-7.786, 8.87, 24.172], [-7.788, 10.54, 25.434], [-7.788, 10.54, 27.168], [-6.343, 9.707, 27.673], [-7.786, 10.54, 22.912], [-7.782, 10.539, 21.178], [-6.339, 9.705, 20.674], [-5.702, 2.484, 16.731], [-0.643, 3.727, 16.739], [-4.978, -1.271, 16.735], [0.081, -0.026, 16.736], [-2.606, -0.618, 16.734], [-7.666, -1.86, 16.738], [-3.331, 3.138, 16.736], [-8.39, 1.893, 16.737], [-1.623, 1.554, 16.635], [-6.682, 0.312, 16.635], [-2.347, 5.307, 16.618], [-7.404, 4.065, 16.619], [-8.668, 3.753, 14.813], [-3.612, 5.004, 14.813], [-7.946, 0.0, 14.813], [-2.889, 1.251, 14.813], [-5.417, 0.626, 14.813], [-10.474, -0.626, 14.813], [-6.14, 4.379, 14.813], [-11.196, 3.128, 14.813], [-4.514, 2.815, 14.643], [-9.571, 1.564, 14.643], [-3.792, -0.938, 14.643], [-8.848, -2.189, 14.643], [-10.112, -2.502, 12.798], [-5.056, -1.251, 12.798], [-10.835, 1.251, 12.798], [-5.779, 2.502, 12.798], [-8.307, 1.877, 12.798], [-3.25, 3.128, 12.798], [-7.584, -1.877, 12.798], [-2.528, -0.626, 12.798], [-7.404, 4.066, 12.85], [-2.348, 5.317, 12.85], [-6.682, 0.313, 12.85], [-1.625, 1.564, 12.85], [-2.889, 1.251, 10.92], [-7.946, 0.0, 10.92], [-3.612, 5.004, 10.92], [-8.668, 3.753, 10.92], [-11.196, 3.128, 10.92], [-6.14, 4.379, 10.92], [-10.474, -0.626, 10.92], [-5.417, 0.626, 10.92], [-8.848, -2.189, 10.867], [-3.792, -0.938, 10.867], [-9.571, 1.564, 10.867], [-4.514, 2.815, 10.867], [-5.779, 2.502, 8.916], [-10.835, 1.251, 8.916], [-5.056, -1.251, 8.916], [-10.112, -2.502, 8.916], [-2.528, -0.626, 8.916], [-7.584, -1.877, 8.916], [-3.25, 3.128, 8.916], [-8.307, 1.877, 8.916], [-1.625, 1.564, 9.067], [-6.682, 0.313, 9.067], [-2.348, 5.317, 9.067], [-7.404, 4.066, 9.067], [-8.668, 3.753, 7.0], [-3.612, 5.004, 7.0], [-7.946, 0.0, 7.0], [-2.889, 1.251, 7.0], [-5.417, 0.626, 7.0], [-10.474, -0.626, 7.0], [-6.14, 4.379, 7.0], [-11.196, 3.128, 7.0], [-4.514, 2.815, 7.094], [-9.571, 1.564, 7.094], [-3.792, -0.938, 7.094], [-8.848, -2.189, 7.094]]}, "structure_after_dft": {"cell_A": [[-1.445, 7.507, 0.0], [-10.113, -2.502, 0.0], [0.0, 0.0, 34.673]], "symbols": ["Mo", "N", "Si", "N", "N", "Si", "N", "Mo", "N", "Si", "N", "N", "Si", "N", "Mo", "N", "Si", "N", "N", "Si", "N", "Mo", "N", "Si", "N", "N", "Si", "N", "Mo", "N", "Si", "N", "N", "Si", "N", "Mo", "N", "Si", "N", "N", "Si", "N", "Mo", "N", "Si", "N", "N", "Si", "N", "Mo", "N", "Si", "N", "N", "Si", "N", "Mo", "N", "Si", "N", "N", "Si", "N", "Mo", "N", "Si", "N", "N", "Si", "N", "Mo", "N", "Si", "N", "N", "Si", "N", "Si", "Si", "Si", "Si", "Si", "Si", "Si", "Si", "Ni", "Ni", "Ni", "Ni", "Si", "Si", "Si", "Si", "Si", "Si", "Si", "Si", "Ni", "Ni", "Ni", "Ni", "Si", "Si", "Si", "Si", "Si", "Si", "Si", "Si", "Ni", "Ni", "Ni", "Ni", "Si", "Si", "Si", "Si", "Si", "Si", "Si", "Si", "Ni", "Ni", "Ni", "Ni", "Si", "Si", "Si", "Si", "Si", "Si", "Si", "Si", "Ni", "Ni", "Ni", "Ni", "Si", "Si", "Si", "Si", "Si", "Si", "Si", "Si", "Ni", "Ni", "Ni", "Ni"], "positions_A": [[-13.574, 3.86, 23.904], [-13.574, 5.528, 25.149], [-13.574, 5.528, 26.884], [-12.129, 4.694, 27.38], [-13.573, 5.529, 22.66], [-13.573, 5.527, 20.927], [-12.129, 4.693, 20.435], [-15.018, 6.362, 23.904], [-15.018, 8.03, 25.149], [-15.018, 8.03, 26.884], [-13.574, 7.196, 27.38], [-15.017, 8.03, 22.657], [-15.018, 8.029, 20.923], [-13.572, 7.194, 20.426], [-10.684, 3.86, 23.904], [-10.684, 5.528, 25.149], [-10.684, 5.528, 26.884], [-9.24, 4.694, 27.38], [-10.684, 5.528, 22.658], [-10.684, 5.528, 20.924], [-9.238, 4.693, 20.434], [-12.128, 6.362, 23.904], [-12.129, 8.03, 25.149], [-12.129, 8.03, 26.884], [-10.684, 7.196, 27.38], [-12.129, 8.029, 22.658], [-12.127, 8.029, 20.923], [-10.684, 7.196, 20.43], [-13.573, 8.864, 23.904], [-13.574, 10.532, 25.149], [-13.574, 10.532, 26.884], [-12.129, 9.698, 27.38], [-13.574, 10.532, 22.66], [-13.573, 10.532, 20.928], [-12.129, 9.699, 20.435], [-7.795, 3.86, 23.904], [-7.795, 5.528, 25.149], [-7.795, 5.528, 26.884], [-6.35, 4.694, 27.38], [-7.794, 5.529, 22.658], [-7.795, 5.528, 20.925], [-6.351, 4.693, 20.429], [-9.24, 6.362, 23.904], [-9.24, 8.03, 25.149], [-9.24, 8.03, 26.884], [-7.795, 7.196, 27.38], [-9.239, 8.03, 22.658], [-9.241, 8.03, 20.924], [-7.795, 7.197, 20.426], [-10.684, 8.864, 23.903], [-10.684, 10.532, 25.149], [-10.684, 10.532, 26.884], [-9.24, 9.698, 27.38], [-10.684, 10.533, 22.66], [-10.684, 10.532, 20.926], [-9.239, 9.699, 20.435], [-4.905, 3.86, 23.904], [-4.906, 5.528, 25.149], [-4.906, 5.528, 26.884], [-3.461, 4.694, 27.38], [-4.906, 5.527, 22.658], [-4.905, 5.528, 20.923], [-3.46, 4.694, 20.429], [-6.35, 6.362, 23.904], [-6.35, 8.03, 25.149], [-6.35, 8.03, 26.884], [-4.906, 7.196, 27.38], [-6.351, 8.029, 22.659], [-6.35, 8.03, 20.926], [-4.906, 7.197, 20.437], [-7.795, 8.864, 23.904], [-7.795, 10.533, 25.149], [-7.795, 10.532, 26.884], [-6.35, 9.698, 27.38], [-7.795, 10.533, 22.66], [-7.795, 10.532, 20.927], [-6.351, 9.698, 20.437], [-5.702, 2.483, 16.987], [-0.644, 3.739, 16.98], [-4.978, -1.272, 16.973], [0.073, -0.017, 16.991], [-2.603, -0.606, 16.987], [-7.664, -1.861, 16.981], [-3.327, 3.15, 16.971], [-8.38, 1.893, 16.991], [-1.627, 1.569, 16.971], [-6.68, 0.308, 16.972], [-2.348, 5.319, 16.964], [-7.404, 4.066, 16.967], [-8.668, 3.753, 15.126], [-3.612, 5.004, 15.126], [-7.946, 0.0, 15.126], [-2.889, 1.251, 15.126], [-5.417, 0.626, 15.126], [-10.474, -0.626, 15.126], [-6.14, 4.379, 15.126], [-11.196, 3.128, 15.126], [-4.514, 2.815, 14.937], [-9.571, 1.564, 14.937], [-3.792, -0.938, 14.937], [-8.848, -2.189, 14.937], [-10.112, -2.502, 13.096], [-5.056, -1.251, 13.096], [-10.835, 1.251, 13.096], [-5.779, 2.502, 13.096], [-8.307, 1.877, 13.096], [-3.25, 3.128, 13.096], [-7.584, -1.877, 13.096], [-2.528, -0.626, 13.096], [-7.404, 4.066, 13.185], [-2.348, 5.317, 13.185], [-6.682, 0.313, 13.185], [-1.625, 1.564, 13.185], [-2.889, 1.251, 11.251], [-7.946, 0.0, 11.251], [-3.612, 5.004, 11.251], [-8.668, 3.753, 11.251], [-11.196, 3.128, 11.251], [-6.14, 4.379, 11.251], [-10.474, -0.626, 11.251], [-5.417, 0.626, 11.251], [-8.848, -2.189, 11.163], [-3.792, -0.938, 11.163], [-9.571, 1.564, 11.163], [-4.514, 2.815, 11.163], [-5.779, 2.502, 9.235], [-10.835, 1.251, 9.235], [-5.056, -1.251, 9.235], [-10.112, -2.502, 9.235], [-2.528, -0.626, 9.235], [-7.584, -1.877, 9.235], [-3.25, 3.128, 9.235], [-8.307, 1.877, 9.235], [-1.625, 1.564, 9.397], [-6.682, 0.313, 9.397], [-2.348, 5.317, 9.397], [-7.404, 4.066, 9.397], [-8.668, 3.753, 7.371], [-3.612, 5.004, 7.371], [-7.946, 0.0, 7.371], [-2.889, 1.251, 7.371], [-5.417, 0.626, 7.371], [-10.474, -0.626, 7.371], [-6.14, 4.379, 7.371], [-11.196, 3.128, 7.371], [-4.514, 2.815, 7.397], [-9.571, 1.564, 7.397], [-3.792, -0.938, 7.397], [-8.848, -2.189, 7.397]]}}], "run_times": ["starting structure from the learned potential PET-MAD, 2 runs (137 to 149 atoms): 112 to 129 s each on 16 vCPUs (Intel Xeon).", "r²SCAN+rVV10 relaxation in our DFT code, 2 runs (137 to 149 atoms): 1,067 to 1,361 s each on 60 vCPUs (AMD EPYC).", "r²SCAN+rVV10 single point in our DFT code, 2 runs (137 to 149 atoms): 122 to 202 s each on 60 vCPUs (AMD EPYC).", "r²SCAN+rVV10 single points on the whole and its two parts in our DFT code, 2 runs (137 to 149 atoms): 228 to 235 s each on 60 vCPUs (AMD EPYC, Intel Xeon)."]}